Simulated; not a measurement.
{"formula": "Sn2P2O7", "space_group": "P-1", "property": "Bader charges", "method": {"name": "r²SCAN, with Bader's analysis of the density", "program": "our DFT code", "known_error": "In our tests on over 100 crystals, our DFT code's and VASP's mean charges of an element differed by 0.01 e in the median, and by about 0.3 e at most, in perchlorates, where our DFT code's match a calculation with all the electrons."}, "notes": ["Sites are numbered by element in the order of the structure's list, and are given only where an element's atoms differ by 0.05 e or more.", "A Bader charge is not an oxidation state: in a salt it's usually smaller, and in an alloy it also counts how the atoms share the space.", "Our own script averages the atoms' charges, and gives any maximum of the density on a bond between two like atoms of a non-metal or metalloid to those atoms.", "The values leave out spin–orbit coupling.", "The remaining notes are on the crystal's structure and ground state.", "A crystal with this formula and space group has been made, but this one began from another, predicted structure, and needn't have the same arrangement of atoms.", "The gap in r²SCAN is typically 20 to 30% too narrow, by our tests."], "caution": "The crystal's structure or ground state is in some doubt; see the notes after the results.", "structure": {"cell": {"a": 7.139, "b": 6.998, "c": 14.286, "alpha": 79.89, "beta": 107.61, "gamma": 89.55}, "sites": [["Sn", "2i", 0.1747, 0.267, 0.1144], ["Sn", "2i", 0.1971, 0.6881, 0.3638], ["Sn", "2i", 0.2804, 0.3189, 0.8486], ["Sn", "2i", 0.3737, 0.8551, 0.6286], ["P", "2i", 0.2319, 0.797, 0.0604], ["P", "2i", 0.1387, 0.2074, 0.4366], ["P", "2i", 0.3107, 0.41, 0.5979], ["P", "2i", 0.3846, 0.7861, 0.8915], ["O", "2i", 0.0559, 0.6736, 0.0274], ["O", "2i", -0.0677, 0.1521, 0.3911], ["O", "2i", 0.2557, 0.4518, 0.6858], ["O", "2i", 0.1767, 0.9654, 0.1017], ["O", "2i", 0.1377, 0.2908, 0.5372], ["O", "2i", 0.2898, 0.8886, 0.962], ["O", "2i", 0.2598, 0.6176, 0.8642], ["O", "2i", 0.2089, 0.3732, 0.3738], ["O", "2i", 0.3108, 0.6052, 0.5274], ["O", "2i", 0.4082, 0.6664, 0.1307], ["O", "2i", 0.2837, 0.0296, 0.4728], ["O", "2i", 0.4033, 0.2857, 0.0409], ["O", "2i", 0.4998, 0.2842, 0.6235], ["O", "2i", 0.3813, 0.9432, 0.8048]], "relaxed_in": "r²SCAN", "starting_structure": "a calculated one from the Materials Project"}, "values": {"mean_charges_e": {"Sn": 1.54, "P": 3.87, "O": -1.55}, "charges_of_unlike_sites_e": {"O1": -1.52, "O2": -1.53, "O3": -1.55, "O4": -1.54, "O5": -1.61, "O6": -1.62, "O7": -1.54, "O8": -1.53, "O9": -1.52, "O10": -1.52, "O11": -1.53, "O12": -1.52, "O13": -1.53, "O14": -1.55}, "mean_basin_volumes_Å3": {"Sn": 24.7, "P": 2.9, "O": 15.9}}, "ground_state": {"method": "r²SCAN", "program": "our DFT code", "energy_above_hull_meV_per_atom": 25, "magnetic_order": "none"}, "notes_on_the_results": {"notes": ["The remaining notes are on the crystal's structure and ground state.", "The crystal's relaxation moved far from the starting structure.", "The crystal lies 25 meV per atom above another structure of this formula, a measured one (COD 4000542) in space group P-1 too but with its atoms arranged differently."]}, "run_times": {"this_property": ["Our DFT code, r²SCAN single point with Bader charges (44 atoms, 72 k-points): 92 s on 16 vCPUs (Intel Xeon)."]}}